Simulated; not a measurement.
{"formula": "Tl6CdF8", "space_group": "R-3", "property": "effective masses", "method": {"name": "r²SCAN without spin–orbit coupling or phonons, as the bare bands' conductivity masses, averaged over each edge's carriers at 300 K", "program": "The DFT code and BoltzTraP2 26.3.1", "known_error": "Without spin–orbit coupling, masses in compounds of Tl, Pb, Bi, Po or At can be far off, and in our tests on two lead chalcogenides were about four times the measured ones or more."}, "notes": ["A carrier's mass is the harmonic mean over directions.", "The distance to the next band is the least at one k-point, among the states within 0.1 eV of the edge.", "Spin–orbit coupling on its heavy atoms can change the masses markedly.", "Coordinates of k are in the reciprocal axes of the conventional cell.", "The remaining notes are on the crystal's structure and ground state.", "Without spin–orbit coupling, the gap in r²SCAN of a halide of Tl or Pb is typically about 10% too narrow.", "With spin–orbit coupling a gap in r²SCAN is usually too narrow, so it needn't be nearer the real one than the gap without."], "values": {"electron_mass_mₑ": 1.1, "electron_masses_by_direction_mₑ": {"in the ab plane": 0.93, "along c": 1.7}, "electron_density_of_states_mass_mₑ": 3.7, "effective_density_of_conduction_states_at_300_K_per_cm3": 1.8e+20, "conduction_bottom_at": "near k = (0.45, 0.15, 0.16)", "distance_to_the_next_conduction_band_eV": 0.15, "hole_mass_mₑ": 2.0, "hole_masses_by_direction_mₑ": {"in the ab plane": 1.9, "along c": 2.3}, "hole_density_of_states_mass_mₑ": 7.6, "effective_density_of_valence_states_at_300_K_per_cm3": 5.2e+20, "valence_top_at": "near k = (0.45, 0.15, 0.16)", "distance_to_the_next_valence_band_eV": 0.24}, "structure": {"cell": {"a": 8.475, "c": 15.379}, "sites": [["Tl", "18f", 0.0452, 0.3045, 0.241], ["Cd", "3a", 0, 0, 0], ["F", "6c", 0, 0, 0.2672], ["F", "18f", 0.0395, 0.8016, 0.9194]], "relaxed_in": "r²SCAN", "starting_structure": "a calculated one from the Alexandria database"}, "ground_state": {"method": "r²SCAN", "program": "dft", "energy_above_hull_meV_per_atom": 33, "magnetic_order": "none"}, "run_times": {"this_property": ["r²SCAN single point with band energies, 2 runs (15 atoms, 32 k-points): 10 s (bands at 2 k-points) and 16 s (bands at 32 k-points) on 4 vCPUs (Intel Xeon).", "r²SCAN single point with band energies, 5 runs (15 atoms, 32 k-points): from 9 s (bands at 236 k-points) to 30 s (bands at 320 k-points) on 16 vCPUs, summing to 96 s.", "BoltzTraP2, band interpolation and Boltzmann transport (15 atoms, 6 bands, 554 irreducible k-points): 16 s on 4 vCPUs (AMD EPYC).", "Together these used 28 vCPU-minutes."]}}